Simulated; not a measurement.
{"formula": "CsAgHBr3", "space_group": "C2/m", "property": "relaxed structure and formation energy", "method": {"name": "r²SCAN+rVV10", "program": "dft"}, "notes": ["A learned potential took the relaxation's first steps, and DFT finished it. No distortion of lower symmetry was looked for, except any that an order of spins or orbitals brings, so the crystal may be unstable against one.", "The hull is built from a list of measured and predicted phases of these elements, in the same method. Most of those were relaxed by a learned potential and then loosely by DFT, which in a few left the potential's cell as it was.", "In our tests the cohesive energies of 22 transition metals missed by 0.4 eV per atom on average, and a compound carries its elements' errors in proportion.", "A label such as Br1 counts that element's sites, in the structure's order.", "The formation energy is relative to bcc Cs, fcc Ag, H₂ molecules and solid Br₂.", "Our list of phases has no other structure of this formula, so none was compared.", "r²SCAN+rVV10 puts Cu's and Ag's filled d levels too high, so such a compound's gap is typically 1 to 2 eV too narrow, and can close."], "values": {"formation_energy_eV_per_atom": -0.86, "energy_above_hull_meV_per_atom": 84, "cohesive_energy_eV_per_atom": 2.65, "band_gap_eV": 2.84, "gap_is_direct": false, "least_direct_gap_eV": 2.93, "density_g_per_cm3": 4.28, "volume_Å3_per_atom": 31.16, "magnetic_order": "none", "dimensions_of_bonding": 3, "is_polar": false, "nearest_neighbours_Å": {"H–Br": 1.46, "Ag–Br": 2.46, "Cs–Br": 3.59}, "neighbours": {"Cs": "9 Br at 3.59 to 3.98 Å [1 more Br at 4.58 Å]", "Ag": "4 Br (2 at 2.46 and 2 at 3.39 Å, the nearest two 160° apart) and 1 Ag at 3.06 Å [AgBr₄, with angles of 82, 107, 126 and 160°]", "H": "1 Br at 1.46 Å, facing 2 Br at 2.62 Å (Br–H···Br 132°)", "Br1": "1 H at 1.46 Å, 2 Ag at 3.39 Å (Ag–Br–Ag 54°) and 3 Cs (1 at 3.92 and 2 at 3.98 Å)", "Br2": "1 Ag at 2.46 Å and 3 Cs (1 at 3.59, 1 at 3.71 and 1 at 3.75 Å)"}, "lowest_mixture_of_other_formulas": [{"formula": "CsHBr2", "space_group": "Pnma", "share_of_atoms": 0.667, "formation_energy_eV_per_atom": -1.199, "structure_is_from": "our own calculations"}, {"formula": "AgBr", "space_group": "Fm-3m", "share_of_atoms": 0.333, "formation_energy_eV_per_atom": -0.436, "structure_is_from": "the Materials Project"}], "energy_above_that_mixture_meV_per_atom": 84}, "structure": {"cell": {"a": 12.724, "b": 7.788, "c": 8.416, "beta": 116.3}, "sites": [["Cs", "4i", 0.2129, 0, 0.6986], ["Ag", "4g", 0, 0.1962, 0], ["H", "4i", 0.3905, 0, 0.2433], ["Br", "4i", 0.2654, 0, 0.1941], ["Br", "8j", 0.0417, 0.2503, 0.3104]], "relaxed_in": "r²SCAN+rVV10", "before_relaxation": {"source": "a calculated one from the Alexandria database", "space_group": "C2/m", "cell": {"a": 13.062, "b": 8.346, "c": 8.723, "beta": 112.1}, "sites": [["Cs", "4i", 0.2017, 0, 0.6689], ["Ag", "4g", 0, 0.2172, 0], ["H", "4i", 0.3959, 0, 0.2294], ["Br", "4i", 0.276, 0, 0.1775], ["Br", "8j", 0.047, 0.2491, 0.3013]]}}, "notes_on_the_results": {"notes": ["Through its 4 Br, Ag shares an edge with 1 Ag. That count leaves out Cs.", "No moments survive from a start with parallel spins.", "The band gap is indirect, from the zone-boundary point k = (0, 0, 0.5) to Γ. The least direct gap lies at Γ. Here k is in the reciprocal axes of the conventional cell."], "on_the_method": {"known_error": "On compounds with a large volume per atom in our tests, it missed measured formation enthalpies by 0.06 eV per atom and volumes by 1.7% on average. Its competing phases and elements may have used any of our builds. Put on one zero, their energies agreed within 0.13 meV per atom in nine of ten, but about one magnetic run in fifty ended in another state."}}, "run_times": {"relaxation_and_ground_state": ["The learned potential PET-MAD, first guess at the structure, which DFT may not use (12 atoms): 14 s on 4 vCPUs (AMD EPYC).", "r²SCAN+rVV10 single point (12 atoms, 24 k-points, spin-polarised): 12 s on 4 vCPUs (Intel Xeon).", "r²SCAN+rVV10 single point (12 atoms, 100 k-points): 12 s on 16 vCPUs (Intel Xeon).", "r²SCAN+rVV10 relaxation, 2 runs (12 atoms, 24 k-points): 9 s (2 steps) and 11 s (7 steps) on 16 vCPUs (Intel Xeon).", "r²SCAN+rVV10 single point with band energies (12 atoms, 24 k-points, bands at 61 k-points): 8 s on 16 vCPUs (Intel Xeon).", "r²SCAN+rVV10 single point with band energies (12 atoms, 24 k-points, bands at 10 k-points): 8 s on 4 vCPUs (Intel Xeon).", "Together these used 13 vCPU-minutes."]}}